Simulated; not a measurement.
{"formula": "Mg14CrAl", "space_group": "P-6m2", "property": "magnetic ground state among collinear orders", "method": {"name": "r²SCAN", "program": "dft", "known_error": "On metals of V to Ni other than oxides and halides in our tests, it told rightly whether a magnet has a net moment or is an antiferromagnet in 82 of 96, made strong magnets' net moments 14% too large on average, and gave moments to 13 of 22 that have no magnetic order. Its competing phases and elements may have used any of our builds. Put on one zero, their energies agreed within 0.13 meV per atom in nine of ten, but about one magnetic run in fifty ended in another state."}, "notes": ["The moments are spins alone, and a site's is that within a sphere whose radius is about 0.4 of its atom's shortest bond.", "A label such as Mg2 counts that element's sites, in the structure's order.", "r²SCAN puts the magnetic metals Cr, Fe and Co too low in energy beside many of their compounds, so one that has been made can seem unstable, most of all where that element is among its competing phases.", "Plain r²SCAN's moments in the antiferromagnetic metals that we tested were about right where the measured ones are large, but 1 to 2 μB too high where those are about 2 μB or less. Plain r²SCAN also gives moments, small or large, to many metals that have no magnetic order."], "caution": "Some of these results are doubtful; see the notes after them.", "values": {"magnetic_order": "antiferromagnetic", "kind_of_order_is_decided_in_this_method": true, "net_moment_μB_per_formula_unit": 0.0, "site_moments_μB": {"Mg2": [0.04, -0.04, 0.0], "Mg3": 0.0, "Cr": [4.09, -4.09]}, "list_of_orders": [{"order": "the ground state's order (spins opposed in 2/3 of the Cr–Cr pairs at 6.29 Å and none at 10.04 Å)", "energy_meV_per_magnetic_atom": -26}, {"order": "spins opposed in 2/3 of the Cr–Cr pairs at 6.29 Å and all at 10.04 Å", "energy_meV_per_magnetic_atom": -16.2}, {"order": "parallel spins", "energy_meV_per_magnetic_atom": 0}, {"order": "spins opposed in none of the Cr–Cr pairs at 6.29 Å and all at 10.04 Å", "energy_meV_per_magnetic_atom": 45}]}, "structure": {"cell": {"a": 6.272, "c": 10.107}, "sites": [["Mg", "2g", 0, 0, 0.2498], ["Mg", "3j", 0.833, 0.167, 0], ["Mg", "3k", 0.834, 0.166, 0.5], ["Mg", "6n", 0.4967, 0.5033, 0.25], ["Cr", "1c", "1/3", "2/3", 0], ["Al", "1d", "1/3", "2/3", 0.5]], "relaxed_in": "r²SCAN", "starting_structure": "a calculated one from the Alexandria database"}, "ground_state": {"method": "r²SCAN", "program": "dft", "energy_above_hull_meV_per_atom": 69}, "notes_on_the_results": {"notes": ["By their coarse meshes of k-points, the list's energies can be several meV off.", "Spins are opposed in 2/3 of the Cr–Cr pairs at 6.27 Å. The spins form alternating (100) layers, 5.4 Å apart. With its spins parallel, the net moment is 4.26 μB per formula unit, which counts the spin outside the spheres too.", "This is the lowest state found from four collinear starts. The list's distances and energies, per Cr, are from rougher runs with fewer k-points, on the structure relaxed from parallel spins. With the two compared states relaxed and with the full k-points, this state lies 34 meV per Cr below parallel spins.", "By our own fit to the orders' energies, the Cr–Cr pairs at 6.29 Å favour opposed spins, yet this order has 1/3 of them parallel. So a non-collinear order, which this search leaves out, is likely to be lower.", "In its magnetic order, a distortion strains the crystal by up to 0.2%, which is averaged out in the structure that is given."]}}